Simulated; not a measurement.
{"formula": "Li2HgSI2", "space_group": "Cmc2_1", "property": "relaxed structure and formation energy", "method": {"name": "r²SCAN+rVV10", "program": "dft"}, "notes": ["A learned potential took the relaxation's first steps, and DFT finished it. No distortion of lower symmetry was looked for, except any that an order of spins or orbitals brings, so the crystal may be unstable against one.", "The values with spin–orbit coupling rest on a further run, with no atom moved. All the others leave it out.", "The hull is built from a list of measured and predicted phases of these elements, in the same method. Most of those were relaxed by a learned potential and then loosely by DFT, which in a few left the potential's cell as it was.", "Our list of phases has no other structure of this formula, so none was compared.", "The gap in r²SCAN+rVV10 is typically 20 to 30% too narrow, by our tests.", "With spin–orbit coupling a gap in r²SCAN+rVV10 is usually too narrow, so it needn't be nearer the real one than the gap without."], "values": {"formation_energy_eV_per_atom": -0.995, "energy_above_hull_meV_per_atom": 0, "cohesive_energy_eV_per_atom": 2.66, "band_gap_eV": 3.39, "gap_is_direct": true, "least_direct_gap_eV": 3.39, "density_g_per_cm3": 4.72, "volume_Å3_per_atom": 29.32, "magnetic_order": "none", "formation_energy_with_spin_orbit_eV_per_atom": -0.988, "band_gap_with_spin_orbit_eV": 3.17, "least_direct_gap_with_spin_orbit_eV": 3.17, "dimensions_of_bonding": 3, "is_polar": true, "nearest_neighbours_Å": {"Hg–S": 2.36, "Li–S": 2.47, "Li–I": 2.73}, "neighbours": {"Li": "1 S at 2.47 Å and 3 I (1 at 2.73, 1 at 2.74 and 1 at 2.80 Å) [LiSI₃ tetrahedron, angles 102 to 123°]", "Hg": "2 S at 2.36 and 2.37 Å (169° apart) and 2 I at 3.44 Å [HgS₂I₂, with angles of 77, 94, 95 and 169°; 2 more I at 3.69 Å]", "S": "2 Hg at 2.36 and 2.37 Å and 2 Li at 2.47 Å", "I": "3 Li (1 at 2.73, 1 at 2.74 and 1 at 2.80 Å) and 1 Hg at 3.44 Å"}, "shortest_distances_of_other_pairs_Å": {"Hg–Hg": 3.56, "Li–Hg": 3.62}, "lowest_mixture_of_other_formulas": [{"formula": "LiHgSI", "space_group": "Pmma", "share_of_atoms": 0.667, "formation_energy_eV_per_atom": -0.81, "structure_is_from": "our own calculations"}, {"formula": "LiI", "space_group": "Fm-3m", "share_of_atoms": 0.333, "formation_energy_eV_per_atom": -1.365, "structure_is_from": "the Materials Project"}], "energy_above_that_mixture_meV_per_atom": 0}, "structure": {"cell": {"a": 13.438, "b": 7.392, "c": 7.085}, "sites": [["Li", "8b", 0.1616, 0.1564, 0], ["Hg", "4a", 0, 0.4759, 0.3608], ["S", "4a", 0, 0.2898, 0.0895], ["I", "8b", 0.1599, 0.1993, 0.6078]], "relaxed_in": "r²SCAN+rVV10", "before_relaxation": {"source": "a calculated one, made by putting other elements into a structure from the Materials Project or the Crystallography Open Database and relaxing it with the learned potential PET-OMat", "space_group": "Cmc2_1", "cell": {"a": 13.765, "b": 7.5, "c": 7.183}, "sites": [["Li", "8b", 0.162, 0.1641, 0], ["Hg", "4a", 0, 0.4644, 0.3673], ["S", "4a", 0, 0.2935, 0.0861], ["I", "8b", 0.1622, 0.1917, 0.6081]]}}, "notes_on_the_results": {"notes": ["Through its 1 S and 3 I, Li shares corners with 7 Li (Li–I/S–Li 100 to 123°) and 5 Hg. Through its 2 S and 2 I, Hg shares corners with 10 Li and 2 Hg (Hg–S–Hg 98°).", "The formation energy is relative to bcc Li, solid Hg, orthorhombic S₈ and solid I₂.", "No moments survive from a start with parallel spins.", "The band gap is direct, at Γ."], "on_the_method": {"known_error": "On compounds with a large volume per atom in our tests, it missed measured formation enthalpies by 0.06 eV per atom and volumes by 1.7% on average. Its competing phases and elements may have used any of our builds. Put on one zero, their energies agreed within 0.13 meV per atom in nine of ten, but about one magnetic run in fifty ended in another state."}}, "run_times": {"relaxation_and_ground_state": ["r²SCAN+rVV10 single point, 3 runs (12 atoms): from 10 s (16 k-points) to 35 s (36 k-points, spin-polarised) on 4 vCPUs (Intel Xeon), summing to 75 s.", "r²SCAN+rVV10 relaxation (12 atoms, 36 k-points, 5 steps): 13 s on 16 vCPUs (Intel Xeon).", "r²SCAN+rVV10 single point with band energies (12 atoms, 36 k-points, bands at 51 k-points): 15 s on 16 vCPUs (Intel Xeon).", "r²SCAN+rVV10 single point with band energies, 4 runs (12 atoms, 36 k-points): from 15 s (bands at 16 k-points) to 22 s (bands at 18 k-points) on 4 vCPUs (Intel Xeon), summing to 70 s.", "r²SCAN+rVV10+SOC single point with band energies, 2 runs (12 atoms, 16 k-points): 24 s (bands at 12 k-points) and 29 s (with a search for the band edges over many further k-points) on 16 vCPUs (Intel Xeon).", "Together these used 31 vCPU-minutes."]}}